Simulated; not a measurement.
{"formula": "Li4PdSnO6", "space_group": "C2", "property": "electric field gradients and quadrupole couplings", "method": {"name": "r²SCAN", "program": "dft", "known_error": "In our tests on 74 crystals, 83 quadrupole couplings of various elements lay typically 10% from the measured ones, and within 25% four times in five, though small ones can be far off."}, "notes": ["The gradients are for atoms at rest. Vzz is the tensor's principal value of largest size. A coupling is the size of eQVzz/h, for the isotope's tabulated quadrupole moment Q (Stone, IAEA, INDC(NDS)-0833, 2021). A site's number counts its element's sites in the structure's order.", "Spin–orbit coupling is left out, which can move the gradients at and beside Sn. In our tests it moved some heavy elements' by next to nothing, and Bi's in Bi₂Se₃ by over half.", "The remaining notes are on the crystal's structure and ground state.", "The gap of an oxide of Zn, Cd, In or tetravalent Sn in r²SCAN is often half the real one."], "caution": "Some of these results are doubtful; see the notes after them.", "values": {"sites": {"Li1": {"Vzz_1e21_V_per_m2": -0.131, "asymmetry": 0.21, "Vzz_axis": "at 84° to its shortest bond (to O)", "isotope": "7Li", "quadrupole_coupling_size_MHz": 0.126, "highest_NQR_line_MHz": 0.064}, "Li2": {"Vzz_1e21_V_per_m2": 0.06, "asymmetry": 0.49, "Vzz_axis": "at 44° to its shortest bond (to O)", "isotope": "7Li", "quadrupole_coupling_size_MHz": 0.058, "highest_NQR_line_MHz": 0.03}, "Li3": {"Vzz_1e21_V_per_m2": 0.112, "asymmetry": 0.04, "Vzz_axis": "at 81° to its shortest bond (to O)", "isotope": "7Li", "quadrupole_coupling_size_MHz": 0.108, "highest_NQR_line_MHz": 0.054}, "Li4": {"Vzz_1e21_V_per_m2": -0.024, "asymmetry": 0.87, "Vzz_axis": "at 56° to its shortest bond (to O)", "isotope": "7Li", "quadrupole_coupling_size_MHz": 0.023, "highest_NQR_line_MHz": 0.013}, "Pd": {"Vzz_1e21_V_per_m2": null}, "Sn": {"Vzz_1e21_V_per_m2": 3.42, "asymmetry": 0.32}, "O1": {"Vzz_1e21_V_per_m2": 9.15, "asymmetry": 0.99, "isotope": "17O", "quadrupole_coupling_size_MHz": 5.66, "highest_NQR_line_MHz": 1.5}, "O2": {"Vzz_1e21_V_per_m2": 9.75, "asymmetry": 0.91, "isotope": "17O", "quadrupole_coupling_size_MHz": 6.03, "highest_NQR_line_MHz": 1.62}, "O3": {"Vzz_1e21_V_per_m2": 10.3, "asymmetry": 0.89, "isotope": "17O", "quadrupole_coupling_size_MHz": 6.39, "highest_NQR_line_MHz": 1.72}}}, "structure": {"cell": {"a": 5.19, "b": 9.042, "c": 5.132, "beta": 109.05}, "sites": [["Li", "2a", 0, 0, 0], ["Li", "2a", 0, 0.3082, 0], ["Li", "2a", 0, 0.6288, 0], ["Li", "2b", 0, 0.4755, 0.5], ["Pd", "2b", 0, 0.1427, 0.5], ["Sn", "2b", 0, 0.8102, 0.5], ["O", "4c", 0.2275, 0.9797, 0.7379], ["O", "4c", 0.2444, 0.149, 0.2659], ["O", "4c", 0.2432, 0.2983, 0.7339]], "relaxed_in": "r²SCAN", "starting_structure": "a calculated one from the Open Quantum Materials Database"}, "ground_state": {"method": "r²SCAN", "program": "dft", "energy_above_hull_meV_per_atom": 0, "magnetic_order": "none"}, "notes_on_the_results": {"notes": ["In 10²¹ V/m², Vzz comes out as −0.46 (asymmetry 0.10) at Pd. That isn't given as a value, since it's what is left of large parts that cancel, on which our codes have disagreed.", "Where the asymmetry is near 1, Vzz's sign and axis say little."]}, "run_times": {"this_property": ["r²SCAN single point with electric field gradients (12 atoms, 336 k-points): 33 s on 4 vCPUs (Intel Xeon)."]}}